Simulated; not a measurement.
{"formula": "Y4Mg3Ni", "space_group": "P4/mmm", "property": "optical response and colour of a metal", "method": {"name": "r²SCAN", "program": "dft", "known_error": "In our tests on 21 metals, its reflectance near 633 nm missed the measured one by 4 percentage points in the median, but by 19 to 28 in copper, TiN and AuAl₂, and in an earlier test by 38 in VN."}, "notes": ["The spectrum is that of independent particles, without local fields or spin–orbit coupling. The free electrons' damping isn't calculated, but taken as 0.1 eV. The transitions between bands are smeared by 0.1 eV, and their lifetimes, which would smooth peaks and dips, are left out.", "A reflectance is a flat surface's at normal incidence, and the colour is that of its mirror reflection in daylight. They and ε are means over polarisations. The film is free-standing and has that mean ε, and the sunlight is AM1.5G. The sphere is far smaller than the wavelength, and a value for a range is a mean over photon energy.", "These are the figures of the magnetic order that is given, and can change much with that order. The plasma energy and colour can be far off if the moments are false.", "The lowest plasmon is taken as the first energy at which ε₁ rises through zero with an ε₂ under 2, or under 5 if that zero is sharp. The strongest peak of energy loss can lie far higher. Over 8 eV ε₁ often grazes zero, so the plasmon can be many eV wide, and another zero could have counted. Its energy hasn't been tested against measurement."], "caution": "The crystal's structure or ground state is in some doubt; see the notes after the results.", "values": {"unscreened_plasma_energy_of_free_electrons_eV": 3.52, "least_unscreened_plasma_energy_over_polarisations_eV": 3.46, "polarisation_of_plasmon_and_onset": "none, as they are those of the mean ε", "lowest_plasmon_eV": 11.66, "interband_onset_eV": null, "reflectance_percent": {"450 nm": 48, "550 nm": 48, "633 nm": 51, "650 nm": 52}, "permittivity_at_633_nm": {"ε1": -2.9, "ε2": 13}, "interband_ε2": {"0.5 eV": 55, "0.75 eV": 36, "1 eV": 24, "1.25 eV": 21, "1.5 eV": 18, "2 eV": 13, "3 eV": 10, "5 eV": 5.5}, "plasmonic_quality_−ε1/ε2_at_633_nm": 0.22, "colour_CIELAB": {"L*": 75, "a*": 1, "b*": 1, "C*": 2}, "sunlight_absorbed_by_an_opaque_piece_percent": 43, "daylight_through_a_10_nm_film_percent": 34, "width_of_hyperbolic_range_eV": 0.0, "absorption_of_a_small_sphere_in_water_um2_per_um3": {"400 to 700 nm": 22, "700 to 1350 nm": 7.4}, "mean_interband_ε2_from_800_to_2500_nm": 28}, "structure": {"cell": {"a": 3.565, "c": 15.973}, "sites": [["Y", "2g", 0, 0, 0.1319], ["Y", "2g", 0, 0, 0.4009], ["Mg", "1c", 0.5, 0.5, 0], ["Mg", "2h", 0.5, 0.5, 0.2635], ["Ni", "1d", 0.5, 0.5, 0.5]], "relaxed_in": "r²SCAN", "starting_structure": "a calculated one from the Alexandria database"}, "ground_state": {"method": "r²SCAN", "program": "dft", "energy_above_hull_meV_per_atom": 37, "magnetic_order": "ferromagnetic", "kind_of_order_is_decided_in_this_method": false}, "notes_on_the_results": {"notes": ["With the transitions between bands, the lowest plasmon lies at 11.66 eV, where the mean ε₁ rises through zero and ε₂, with the free electrons' part, is 0.31.", "The mean ε₂ of the transitions between bands is already over 1 at 0.3 eV, the lowest energy that is looked at, so no onset is given. A clear window, in which it stays under 1 just above the plasmon, is looked for only where the plasmon lies under 5 eV.", "At 633 nm, depending on the polarisation, it reflects 49% across c and 57% along c, a contrast of 8 points.", "The absorption of a small sphere of it in water has no strong, clear peak between 0.5 and 5 eV, but rises to 87 μm² per μm³ by 5 eV. The sphere's plasmon needs ε₁ near −3.5 and a small ε₂.", "From 2.22 eV to 2.51 eV, ε₁ is negative for one polarisation and positive for another. But to count as hyperbolic it has to be larger in size than ε₂ in both, and no such range is 0.05 eV wide. Within that stretch it comes nearest at 2.32 eV, where ε is 0.65 + 12i across c and −5.9 + 13i along c.", "The remaining notes are on the crystal's structure and ground state.", "The magnetic order is undecided, since the lowest states are too close to rank with confidence. DFT often gives a metal weak moments that the real one lacks, so this one's may not be real."]}, "run_times": {"this_property": ["r²SCAN single point with independent-particle optics (8 atoms, 484 k-points, 242-point k-mesh for the optics, 130 bands, k·p interpolation between the k-points, spin-polarised): 5.4 min on 4 vCPUs (Intel Xeon)."]}}